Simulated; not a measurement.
{"material": "amorphous Ta₀.₇Si₀.₃O₂.₃₅ on InGaAs₂", "family": "amorphous insulators on silicon, germanium and other cubic channels", "design": {"channel": "InGaAs2", "host": "Ta", "guest": "Si", "share": 0.3, "nitrogen": 0}, "what": "one periodic stack of amorphous Ta₀.₇Si₀.₃O₂.₃₅ and InGaAs₂(001), with two interfaces", "formula": "Ga24In24Ta30As40O113Si13", "method": "A stack is periodic, with two abrupt interfaces on InGaAs₂(001), and has no native oxide, interlayer, hydrogen or fixed charge. Both of the channel's faces end in Ga and In. The insulator has just enough extra anions to take the electrons of the faces' cut bonds. The channel is an unstrained, ordered cell of eight atoms, and not a random alloy. The insulator was melted and quenched between the faces by the learned potential PET-MAD, with every mass set to 25 u, under restraints that keep the channel whole, its back bonds free of anions, the anions apart and the film unpolarised. Then r²SCAN relaxed it for up to about eight steps at one k-point, with the channel's inner planes held, and lined up the two sides by the potentials at their atoms. The insulator's edges are medians over 6 cells of the glass alone, which PET-MAD quenched and r²SCAN relaxed. They are from PBE0 with 1/ε∞ of exact exchange, in one snapshot of PET-MAD's zero-point and 300 K vibrations. The channel's edges are HSE06's at r²SCAN's lattice, with the valence edge raised as spin–orbit coupling raises r²SCAN's. The code is our DFT code, but for the channel's lattice and spin–orbit shift and the glass's ε∞, which are VASP's.", "check_against_measurements": {"summary": "This method failed its check, against internal photoemission from one group on 12 channels and photoemission from seven groups on silicon. Between channels, a change in the insulator's conduction edge over the channel's valence edge was 0.68 eV off (root mean square), where 0.5 was allowed and predicting no change gives 0.70. A change of insulator was 0.69 eV off for electrons, against 0.64, and 0.87 for holes, against 0.92. Without silica, both were about twice as far off as predicting no change. Against internal photoemission, the conduction edges of insulators other than silica lay 0.5 eV too low on silicon, on average, and 0.5 eV too high on germanium. Barriers for holes were 0.7 eV too high on average, and Al₂O₃'s and HfO₂'s on silicon 0.9 to 2.3 eV too high. Nine of the alloy channels weren't compared, SiGe among them. The channel's gap, which the barrier for electrons subtracts, is unchecked, as are the density, the permittivity and the bonds.", "properties": {}}, "caveats": ["The potential feels no long-range field, and it sets where the ions near the interface end up, and so the interface's dipole. Melting eight pairs again in r²SCAN moved their mean barriers by up to 0.7 eV, and the standard errors leave that out.", "A stack has a gap if r²SCAN gives it over 0.3 eV at its one k-point. The others are averaged in, and the mean is unsound if they are the majority.", "By our own rule, a cell is partly crystallised if its cations' strongest Bragg peak is over half a perfect crystal's. Glassy ones have 0.15 to 0.4 of it, and some lie between.", "The hybrid's gaps of these glasses can miss those of real films by about 2 eV either way. Silica's is 9.9 eV against a measured 8.9 (Afanas'ev and Stesmans, 2000)."], "this_stack": {"electron_barrier_ev": 2.241, "hole_barrier_ev": 3.425, "r2scan_gap_at_one_k_point_ev": 1.466}, "mean_of_all_stacks": {"electron_barrier_ev": 2.303, "hole_barrier_ev": 3.362, "percent_with_a_gap": 100.0}, "partly_crystallised": false, "strongest_bragg_peak_of_the_cations": 0.209, "mean_atom_of_the_channel_faces": {"bonds_to_insulator_anions": 2.125, "bonds_to_insulator_cations": 0.062, "bonds_along_the_face": 0.0, "share_with_under_four_bonds": 0.125}, "largest_force_left_ev_angstrom": 0.053, "quench_ps": 13.8, "structure_from_learned_potential": {"lattice_angstrom": [[11.782, 0.0, 0.0], [0.0, 11.782, 0.0], [0.0, 0.0, 33.563]], "sites_fractional": [["Ga", 0.9752, 0.9651, 0.4332], ["In", 0.3019, 0.2699, 0.4467], ["Ga", 0.0631, 0.4979, 0.4535], ["In", 0.2939, 0.7853, 0.4391], ["Ga", 0.5143, 0.007, 0.4204], ["In", 0.704, 0.2069, 0.4288], ["Ga", 0.4915, 0.4981, 0.4309], ["In", 0.7278, 0.7137, 0.424], ["As", 0.1351, 0.3691, 0.4009], ["As", 0.3822, 0.137, 0.3896], ["As", 0.1217, 0.8647, 0.3969], ["As", 0.384, 0.6356, 0.3908], ["As", 0.6142, 0.3725, 0.3903], ["As", 0.8927, 0.1289, 0.3968], ["As", 0.6181, 0.8636, 0.3847], ["As", 0.9051, 0.6074, 0.3993], ["Ga", 0.0057, 0.2565, 0.3534], ["In", 0.246, 0.0008, 0.3511], ["Ga", 0.998, 0.7421, 0.3522], ["In", 0.2478, 0.5009, 0.3521], ["Ga", 0.5003, 0.2538, 0.3472], ["In", 0.7593, 0.0046, 0.3503], ["Ga", 0.4961, 0.7459, 0.3459], ["In", 0.7582, 0.5005, 0.3519], ["As", 0.1151, 0.125, 0.3072], ["As", 0.385, 0.375, 0.3072], ["As", 0.1151, 0.625, 0.3072], ["As", 0.385, 0.875, 0.3072], ["As", 0.6151, 0.125, 0.3072], ["As", 0.885, 0.375, 0.3072], ["As", 0.6151, 0.625, 0.3072], ["As", 0.885, 0.875, 0.3072], ["Ga", 0.0, 0.0, 0.2633], ["In", 0.25, 0.25, 0.2633], ["Ga", 0.0, 0.5, 0.2633], ["In", 0.25, 0.75, 0.2633], ["Ga", 0.5, 0.0, 0.2633], ["In", 0.75, 0.25, 0.2633], ["Ga", 0.5, 0.5, 0.2633], ["In", 0.75, 0.75, 0.2633], ["As", 0.1151, 0.375, 0.2194], ["As", 0.385, 0.125, 0.2194], ["As", 0.1151, 0.875, 0.2194], ["As", 0.385, 0.625, 0.2194], ["As", 0.6151, 0.375, 0.2194], ["As", 0.885, 0.125, 0.2194], ["As", 0.6151, 0.875, 0.2194], ["As", 0.885, 0.625, 0.2194], ["Ga", 0.0, 0.25, 0.1755], ["In", 0.25, 0.0, 0.1755], ["Ga", 0.0, 0.75, 0.1755], ["In", 0.25, 0.5, 0.1755], ["Ga", 0.5, 0.25, 0.1755], ["In", 0.75, 0.0, 0.1755], ["Ga", 0.5, 0.75, 0.1755], ["In", 0.75, 0.5, 0.1755], ["As", 0.1151, 0.125, 0.1316], ["As", 0.385, 0.375, 0.1316], ["As", 0.1151, 0.625, 0.1316], ["As", 0.385, 0.875, 0.1316], ["As", 0.6151, 0.125, 0.1316], ["As", 0.885, 0.375, 0.1316], ["As", 0.6151, 0.625, 0.1316], ["As", 0.885, 0.875, 0.1316], ["Ga", 0.0021, 0.9995, 0.0865], ["In", 0.2413, 0.2611, 0.0872], ["Ga", 0.9964, 0.5047, 0.0888], ["In", 0.244, 0.7592, 0.0879], ["Ga", 0.492, 0.0052, 0.0915], ["In", 0.7485, 0.2531, 0.0868], ["Ga", 0.4957, 0.5006, 0.0866], ["In", 0.7483, 0.7545, 0.0877], ["As", 0.1052, 0.3894, 0.042], ["As", 0.3801, 0.1285, 0.0489], ["As", 0.098, 0.8626, 0.0426], ["As", 0.3807, 0.6348, 0.0432], ["As", 0.6091, 0.3732, 0.0417], ["As", 0.8874, 0.1343, 0.0408], ["As", 0.6058, 0.8845, 0.0496], ["As", 0.8864, 0.629, 0.0443], ["Ga", 0.9714, 0.2874, 0.9976], ["In", 0.2408, 0.9972, 0.0111], ["Ga", 0.9827, 0.7203, 0.9857], ["In", 0.2197, 0.5396, 0.0006], ["Ga", 0.5167, 0.2151, 0.004], ["In", 0.7307, 0.0167, 0.0062], ["Ga", 0.5246, 0.7391, 0.0049], ["In", 0.7453, 0.5087, 0.0024], ["O", 0.5795, 0.6156, 0.7564], ["O", 0.1897, 0.0519, 0.5501], ["O", 0.1639, 0.7567, 0.5385], ["O", 0.7647, 0.719, 0.4857], ["Si", 0.6008, 0.224, 0.7679], ["Ta", 0.1363, 0.7651, 0.9182], ["Ta", 0.9874, 0.9868, 0.8606], ["O", 0.3424, 0.1556, 0.5987], ["Si", 0.4134, 0.2198, 0.8357], ["O", 0.3938, 0.4108, 0.4577], ["O", 0.3355, 0.7093, 0.4907], ["O", 0.1468, 0.1011, 0.9764], ["O", 0.6452, 0.6508, 0.9837], ["O", 0.6929, 0.671, 0.8871], ["O", 0.5876, 0.3545, 0.7502], ["O", 0.4391, 0.9436, 0.5289], ["O", 0.0977, 0.0527, 0.8247], ["O", 0.6825, 0.0141, 0.6731], ["O", 0.1142, 0.8696, 0.8704], ["O", 0.7552, 0.336, 0.563], ["O", 0.2575, 0.2607, 0.9262], ["O", 0.1737, 0.2441, 0.4916], ["Ta", 0.7072, 0.0685, 0.6234], ["Ta", 0.7286, 0.7547, 0.9466], ["O", 0.0358, 0.9253, 0.5834], ["O", 0.687, 0.3999, 0.8463], ["Ta", 0.5592, 0.8707, 0.5557], ["O", 0.2445, 0.5585, 0.6763], ["O", 0.5274, 0.5091, 0.5258], ["Ta", 0.4235, 0.8979, 0.927], ["O", 0.6031, 0.1036, 0.9762], ["O", 0.6715, 0.7948, 0.5972], ["Ta", 0.1279, 0.1639, 0.9271], ["O", 0.1364, 0.2771, 0.7787], ["O", 0.7768, 0.862, 0.9819], ["O", 0.6823, 0.1633, 0.8728], ["O", 0.4555, 0.0608, 0.6626], ["O", 0.7198, 0.654, 0.646], ["O", 0.6131, 0.0793, 0.4508], ["O", 0.0208, 0.267, 0.9477], ["O", 0.1007, 0.3481, 0.6945], ["Ta", 0.556, 0.7279, 0.6352], ["O", 0.7787, 0.4895, 0.4977], ["Ta", 0.7338, 0.8073, 0.854], ["O", 0.0248, 0.8348, 0.9481], ["O", 0.149, 0.2931, 0.5607], ["O", 0.7616, 0.4109, 0.634], ["O", 0.7606, 0.2589, 0.4831], ["O", 0.1328, 0.5191, 0.7548], ["O", 0.9023, 0.1204, 0.8375], ["O", 0.2758, 0.1101, 0.7497], ["Ta", 0.1172, 0.9115, 0.5349], ["O", 0.5219, 0.5856, 0.8408], ["O", 0.5738, 0.7396, 0.5243], ["Si", 0.2795, 0.9704, 0.7503], ["O", 0.3018, 0.65, 0.8497], ["O", 0.5076, 0.4585, 0.9075], ["O", 0.862, 0.6738, 0.9499], ["Si", 0.6762, 0.3479, 0.6024], ["O", 0.8815, 0.8218, 0.627], ["O", 0.3432, 0.4415, 0.9737], ["O", 0.6695, 0.2215, 0.6222], ["O", 0.5202, 0.0193, 0.9096], ["O", 0.1112, 0.6316, 0.8875], ["O", 0.4642, 0.2433, 0.8804], ["Ta", 0.651, 0.5977, 0.5105], ["Ta", 0.8181, 0.7081, 0.592], ["O", 0.4051, 0.9437, 0.7327], ["O", 0.2313, 0.9285, 0.4916], ["Si", 0.7939, 0.3565, 0.9314], ["O", 0.337, 0.4209, 0.6146], ["O", 0.7288, 0.5, 0.706], ["O", 0.92, 0.3215, 0.8147], ["Ta", 0.2736, 0.1922, 0.5489], ["Ta", 0.5809, 0.1675, 0.9174], ["O", 0.3726, 0.8863, 0.8708], ["O", 0.1195, 0.6508, 0.9679], ["O", 0.7253, 0.8728, 0.9057], ["Ta", 0.25, 0.4208, 0.7883], ["O", 0.8552, 0.3161, 0.8912], ["O", 0.8622, 0.0386, 0.6131], ["Si", 0.4066, 0.631, 0.8194], ["Ta", 0.8361, 0.3492, 0.5157], ["O", 0.2761, 0.4753, 0.8963], ["O", 0.5791, 0.1227, 0.7351], ["O", 0.7306, 0.4783, 0.9236], ["O", 0.4413, 0.7476, 0.7967], ["O", 0.1421, 0.6014, 0.4819], ["O", 0.5561, 0.4019, 0.594], ["O", 0.7102, 0.9237, 0.5247], ["Si", 0.3375, 0.1122, 0.6453], ["O", 0.5379, 0.8416, 0.6708], ["O", 0.9548, 0.2335, 0.5287], ["O", 0.6062, 0.5927, 0.4528], ["Ta", 0.8217, 0.5365, 0.6595], ["Si", 0.2336, 0.6509, 0.5146], ["O", 0.5085, 0.2086, 0.8024], ["O", 0.3422, 0.1038, 0.8334], ["O", 0.291, 0.5558, 0.5444], ["Ta", 0.5397, 0.9861, 0.7059], ["O", 0.2936, 0.3666, 0.7363], ["O", 0.8936, 0.773, 0.5473], ["O", 0.2591, 0.9183, 0.7936], ["Ta", 0.3893, 0.5136, 0.6552], ["O", 0.8433, 0.8909, 0.4461], ["O", 0.9065, 0.5874, 0.6133], ["Ta", 0.8319, 0.855, 0.5024], ["O", 0.0074, 0.4082, 0.4978], ["Ta", 0.2101, 0.2313, 0.7207], ["O", 0.1012, 0.2504, 0.8689], ["Ta", 0.7859, 0.2598, 0.8417], ["O", 0.3679, 0.9708, 0.9698], ["Ta", 0.4142, 0.4614, 0.5641], ["O", 0.2843, 0.7929, 0.9323], ["O", 0.6127, 0.8739, 0.8282], ["O", 0.3516, 0.1249, 0.499], ["O", 0.3747, 0.3236, 0.5412], ["O", 0.301, 0.2172, 0.6743], ["Ta", 0.5962, 0.7661, 0.7814], ["O", 0.5147, 0.6141, 0.6801], ["O", 0.234, 0.0204, 0.6486], ["Si", 0.209, 0.557, 0.8663], ["O", 0.4658, 0.8125, 0.5964], ["Si", 0.0735, 0.2956, 0.5193], ["O", 0.362, 0.5371, 0.787], ["O", 0.4718, 0.4118, 0.6865], ["O", 0.4741, 0.259, 0.953], ["O", 0.7222, 0.2199, 0.7901], ["Si", 0.1347, 0.005, 0.6824], ["O", 0.6103, 0.0095, 0.5867], ["O", 0.963, 0.5488, 0.6891], ["O", 0.728, 0.6057, 0.561], ["Ta", 0.1115, 0.4991, 0.7024], ["O", 0.6971, 0.264, 0.9408], ["O", 0.8557, 0.3836, 0.9749], ["O", 0.6191, 0.8739, 0.7426], ["O", 0.0966, 0.1267, 0.7003], ["Si", 0.9538, 0.9351, 0.6219], ["O", 0.4044, 0.9341, 0.4515], ["O", 0.5315, 0.7981, 0.9504], ["Ta", 0.6263, 0.5142, 0.8784], ["Ta", 0.0418, 0.2202, 0.8216], ["O", 0.3331, 0.3259, 0.8233], ["O", 0.0255, 0.949, 0.6619], ["Ta", 0.3692, 0.3728, 0.9265], ["O", 0.7316, 0.7097, 0.8062], ["O", 0.158, 0.4842, 0.83], ["Ta", 0.5796, 0.4929, 0.7218], ["O", 0.1844, 0.9267, 0.7183], ["O", 0.4523, 0.6021, 0.6109], ["O", 0.2192, 0.0486, 0.8967], ["Ta", 0.2589, 0.9752, 0.8486], ["Si", 0.3571, 0.987, 0.4936], ["O", 0.9936, 0.0552, 0.9085], ["O", 0.9951, 0.9332, 0.4978], ["O", 0.8774, 0.8766, 0.8446]]}, "structure_after_r2scan": {"lattice_angstrom": [[11.782, 0.0, 0.0], [0.0, 11.782, 0.0], [0.0, 0.0, 33.563]], "sites_fractional": [["Ga", 0.9641, 0.9701, 0.423], ["In", 0.3012, 0.2677, 0.4492], ["Ga", 0.0647, 0.4899, 0.4558], ["In", 0.2906, 0.7824, 0.4425], ["Ga", 0.5156, 0.0068, 0.4234], ["In", 0.699, 0.2073, 0.4308], ["Ga", 0.4875, 0.4993, 0.4334], ["In", 0.7303, 0.7093, 0.4259], ["As", 0.1331, 0.3632, 0.402], ["As", 0.3829, 0.1356, 0.3916], ["As", 0.1212, 0.863, 0.397], ["As", 0.3816, 0.6364, 0.3922], ["As", 0.6111, 0.3734, 0.3921], ["As", 0.8819, 0.133, 0.3924], ["As", 0.6178, 0.8616, 0.3879], ["As", 0.9073, 0.6054, 0.3994], ["Ga", 0.006, 0.2561, 0.3518], ["In", 0.2466, 1.0, 0.3518], ["Ga", 0.997, 0.7414, 0.352], ["In", 0.2466, 0.4992, 0.3531], ["Ga", 0.4996, 0.2532, 0.3484], ["In", 0.7522, 0.9991, 0.349], ["Ga", 0.4961, 0.746, 0.347], ["In", 0.7571, 0.4991, 0.3526], ["As", 0.1151, 0.125, 0.3072], ["As", 0.385, 0.375, 0.3072], ["As", 0.1151, 0.625, 0.3072], ["As", 0.385, 0.875, 0.3072], ["As", 0.6151, 0.125, 0.3072], ["As", 0.885, 0.375, 0.3072], ["As", 0.6151, 0.625, 0.3072], ["As", 0.885, 0.875, 0.3072], ["Ga", 0.0, 0.0, 0.2633], ["In", 0.25, 0.25, 0.2633], ["Ga", 0.0, 0.5, 0.2633], ["In", 0.25, 0.75, 0.2633], ["Ga", 0.5, 0.0, 0.2633], ["In", 0.75, 0.25, 0.2633], ["Ga", 0.5, 0.5, 0.2633], ["In", 0.75, 0.75, 0.2633], ["As", 0.1151, 0.375, 0.2194], ["As", 0.385, 0.125, 0.2194], ["As", 0.1151, 0.875, 0.2194], ["As", 0.385, 0.625, 0.2194], ["As", 0.6151, 0.375, 0.2194], ["As", 0.885, 0.125, 0.2194], ["As", 0.6151, 0.875, 0.2194], ["As", 0.885, 0.625, 0.2194], ["Ga", 0.0, 0.25, 0.1755], ["In", 0.25, 0.0, 0.1755], ["Ga", 0.0, 0.75, 0.1755], ["In", 0.25, 0.5, 0.1755], ["Ga", 0.5, 0.25, 0.1755], ["In", 0.75, 0.0, 0.1755], ["Ga", 0.5, 0.75, 0.1755], ["In", 0.75, 0.5, 0.1755], ["As", 0.1151, 0.125, 0.1316], ["As", 0.385, 0.375, 0.1316], ["As", 0.1151, 0.625, 0.1316], ["As", 0.385, 0.875, 0.1316], ["As", 0.6151, 0.125, 0.1316], ["As", 0.885, 0.375, 0.1316], ["As", 0.6151, 0.625, 0.1316], ["As", 0.885, 0.875, 0.1316], ["Ga", 0.0031, 0.9975, 0.0866], ["In", 0.2417, 0.2604, 0.0878], ["Ga", 0.9974, 0.5031, 0.0891], ["In", 0.2439, 0.7577, 0.0882], ["Ga", 0.492, 0.0052, 0.0916], ["In", 0.7504, 0.2514, 0.0868], ["Ga", 0.4976, 0.4985, 0.0869], ["In", 0.7488, 0.7533, 0.088], ["As", 0.1062, 0.3863, 0.0425], ["As", 0.3799, 0.1286, 0.0493], ["As", 0.0951, 0.8576, 0.0427], ["As", 0.3813, 0.6316, 0.0441], ["As", 0.6108, 0.3715, 0.0419], ["As", 0.8891, 0.1303, 0.0412], ["As", 0.6042, 0.8813, 0.0499], ["As", 0.8843, 0.6239, 0.0451], ["Ga", 0.974, 0.2823, 0.9987], ["In", 0.2435, 0.991, 0.0138], ["Ga", 0.9798, 0.711, 0.9866], ["In", 0.2235, 0.5335, 0.0013], ["Ga", 0.5197, 0.2123, 0.0053], ["In", 0.7319, 0.0118, 0.007], ["Ga", 0.5232, 0.7359, 0.0059], ["In", 0.7472, 0.5033, 0.0008], ["O", 0.5895, 0.5963, 0.756], ["O", 0.1901, 0.0442, 0.5539], ["O", 0.1732, 0.739, 0.5423], ["O", 0.7781, 0.7079, 0.487], ["Si", 0.6015, 0.2074, 0.7698], ["Ta", 0.1355, 0.755, 0.92], ["Ta", 0.988, 0.9756, 0.8625], ["O", 0.3497, 0.1385, 0.6013], ["Si", 0.4155, 0.2089, 0.8383], ["O", 0.3902, 0.4108, 0.4605], ["O", 0.3413, 0.6965, 0.4915], ["O", 0.1466, 0.0899, 0.978], ["O", 0.6427, 0.6457, 0.986], ["O", 0.697, 0.6563, 0.8893], ["O", 0.5878, 0.3349, 0.7504], ["O", 0.4523, 0.9342, 0.5302], ["O", 0.0991, 0.0412, 0.8265], ["O", 0.6888, 0.0025, 0.676], ["O", 0.1166, 0.8611, 0.872], ["O", 0.7386, 0.3052, 0.5574], ["O", 0.2619, 0.2478, 0.9293], ["O", 0.1771, 0.2362, 0.4958], ["Ta", 0.7181, 0.0558, 0.6263], ["Ta", 0.727, 0.7467, 0.9482], ["O", 0.0526, 0.9032, 0.5914], ["O", 0.6887, 0.3884, 0.8477], ["Ta", 0.5705, 0.859, 0.5572], ["O", 0.2455, 0.5482, 0.6762], ["O", 0.5376, 0.4975, 0.5275], ["Ta", 0.4222, 0.8902, 0.9291], ["O", 0.5969, 0.093, 0.9787], ["O", 0.679, 0.777, 0.5985], ["Ta", 0.1299, 0.1528, 0.9289], ["O", 0.1416, 0.2632, 0.7807], ["O", 0.7772, 0.8555, 0.9824], ["O", 0.684, 0.1552, 0.8746], ["O", 0.4586, 0.0393, 0.665], ["O", 0.7235, 0.6322, 0.6464], ["O", 0.6093, 0.0823, 0.4555], ["O", 0.0255, 0.2588, 0.9492], ["O", 0.1171, 0.3338, 0.6956], ["Ta", 0.5627, 0.712, 0.6358], ["O", 0.7808, 0.4715, 0.4971], ["Ta", 0.7353, 0.7921, 0.8549], ["O", 0.0186, 0.8229, 0.9478], ["O", 0.1626, 0.29, 0.5647], ["O", 0.7791, 0.3934, 0.6268], ["O", 0.8038, 0.2385, 0.4782], ["O", 0.1411, 0.5, 0.7548], ["O", 0.9044, 0.1105, 0.8398], ["O", 0.2864, 0.0934, 0.7519], ["Ta", 0.1262, 0.8955, 0.541], ["O", 0.5304, 0.5804, 0.8402], ["O", 0.5849, 0.7276, 0.526], ["Si", 0.2875, 0.9539, 0.7526], ["O", 0.309, 0.6355, 0.8518], ["O", 0.502, 0.4537, 0.9059], ["O", 0.8572, 0.6591, 0.9526], ["Si", 0.6805, 0.3287, 0.6004], ["O", 0.8847, 0.8056, 0.6308], ["O", 0.3471, 0.4311, 0.9755], ["O", 0.6763, 0.2082, 0.6245], ["O", 0.5196, 0.0114, 0.9116], ["O", 0.1129, 0.6246, 0.8877], ["O", 0.4672, 0.2331, 0.8827], ["Ta", 0.6609, 0.5855, 0.511], ["Ta", 0.8271, 0.6934, 0.5934], ["O", 0.4121, 0.9225, 0.7352], ["O", 0.2404, 0.9133, 0.4973], ["Si", 0.7943, 0.3417, 0.9336], ["O", 0.3421, 0.4083, 0.6147], ["O", 0.7248, 0.4668, 0.7015], ["O", 0.923, 0.3101, 0.8167], ["Ta", 0.2788, 0.1798, 0.5517], ["Ta", 0.5832, 0.1576, 0.9196], ["O", 0.3741, 0.8736, 0.8725], ["O", 0.1185, 0.6423, 0.9689], ["O", 0.7222, 0.8603, 0.9063], ["Ta", 0.2532, 0.4062, 0.7903], ["O", 0.8555, 0.3069, 0.8927], ["O", 0.8729, 0.0228, 0.6167], ["Si", 0.4106, 0.6184, 0.82], ["Ta", 0.8435, 0.3341, 0.5163], ["O", 0.2693, 0.4652, 0.8998], ["O", 0.5807, 0.1027, 0.7385], ["O", 0.7213, 0.4595, 0.9269], ["O", 0.4434, 0.7318, 0.7952], ["O", 0.1465, 0.5914, 0.4838], ["O", 0.5613, 0.39, 0.5969], ["O", 0.722, 0.9109, 0.5276], ["Si", 0.3423, 0.0936, 0.6472], ["O", 0.5484, 0.8239, 0.6727], ["O", 0.964, 0.2352, 0.5385], ["O", 0.6089, 0.5891, 0.4543], ["Ta", 0.8259, 0.5138, 0.6581], ["Si", 0.2406, 0.6381, 0.5162], ["O", 0.5096, 0.1976, 0.8047], ["O", 0.344, 0.0931, 0.8364], ["O", 0.2988, 0.5396, 0.5445], ["Ta", 0.5462, 0.9669, 0.7076], ["O", 0.3081, 0.3444, 0.7411], ["O", 0.9021, 0.7577, 0.5498], ["O", 0.2634, 0.9048, 0.7962], ["Ta", 0.3902, 0.503, 0.6551], ["O", 0.8552, 0.8919, 0.4495], ["O", 0.9172, 0.5756, 0.6153], ["Ta", 0.8445, 0.8452, 0.5045], ["O", 0.0138, 0.4008, 0.5012], ["Ta", 0.2213, 0.2152, 0.7229], ["O", 0.1037, 0.2386, 0.8706], ["Ta", 0.7874, 0.2493, 0.8431], ["O", 0.3729, 0.9571, 0.974], ["Ta", 0.4221, 0.4469, 0.5644], ["O", 0.282, 0.7869, 0.9349], ["O", 0.6128, 0.8544, 0.8293], ["O", 0.3539, 0.1132, 0.5027], ["O", 0.3871, 0.3078, 0.5426], ["O", 0.3099, 0.1994, 0.6766], ["Ta", 0.601, 0.7458, 0.782], ["O", 0.5188, 0.5974, 0.6803], ["O", 0.2364, 0.0048, 0.6516], ["Si", 0.2109, 0.5473, 0.8678], ["O", 0.475, 0.8023, 0.598], ["Si", 0.0816, 0.293, 0.5246], ["O", 0.3668, 0.5212, 0.7889], ["O", 0.465, 0.3988, 0.6879], ["O", 0.4848, 0.2597, 0.954], ["O", 0.7233, 0.2061, 0.7919], ["Si", 0.1389, 0.9896, 0.686], ["O", 0.6219, 0.993, 0.5905], ["O", 0.9608, 0.5226, 0.691], ["O", 0.7399, 0.59, 0.5614], ["Ta", 0.1144, 0.4851, 0.7024], ["O", 0.7097, 0.2396, 0.9451], ["O", 0.8594, 0.3766, 0.9757], ["O", 0.628, 0.8554, 0.7442], ["O", 0.1043, 0.1117, 0.7046], ["Si", 0.9609, 0.917, 0.6266], ["O", 0.4053, 0.9295, 0.4532], ["O", 0.5313, 0.79, 0.951], ["Ta", 0.6275, 0.5035, 0.8793], ["Ta", 0.0445, 0.208, 0.8233], ["O", 0.3342, 0.3157, 0.8278], ["O", 0.0265, 0.9335, 0.668], ["Ta", 0.3695, 0.3642, 0.9277], ["O", 0.737, 0.6933, 0.808], ["O", 0.161, 0.4743, 0.8313], ["Ta", 0.5798, 0.4725, 0.7214], ["O", 0.1904, 0.9107, 0.7214], ["O", 0.4569, 0.5911, 0.611], ["O", 0.2236, 0.0363, 0.8996], ["Ta", 0.2611, 0.9634, 0.8507], ["Si", 0.3635, 0.9764, 0.4967], ["O", 0.996, 0.0438, 0.9104], ["O", 0.002, 0.917, 0.5082], ["O", 0.8782, 0.8655, 0.847]]}, "definitions": "The barrier for holes is the channel's valence edge less the insulator's, and that for electrons is the insulator's conduction edge less the channel's. By our own rule, the glass's valence edge passes over one filled level for every 20 anions, which in oxides usually puts it 0.2 to 0.7 eV under the highest, and with nitrogen can put it further. Its conduction edge passes over up to as many empty levels that are spread over fewer than ten atoms.", "run_times": ["r²SCAN and HSE06 on the channel's crystal in our DFT code (8 atoms): 279 s on 16 vCPUs (AMD EPYC).", "melt, quench and vibrations of the glass with PET-MAD, 6 runs (104 atoms): 1,249 to 1,874 s each on 4 vCPUs (AMD EPYC, Intel Xeon).", "r²SCAN relaxation of the glass in our DFT code, 6 runs (104 atoms): 142 to 403 s each on 16 vCPUs (AMD EPYC, Intel Xeon).", "levels of the glass in our DFT code, once with HSE06 and twice with dielectric-dependent PBE0, 6 runs (104 atoms): 232 to 567 s each on 16 vCPUs (AMD EPYC, Intel Xeon).", "melt and quench of the insulator on the channel with PET-MAD, 10 runs (244 atoms): 853 to 1,326 s each on 16 vCPUs (AMD EPYC, Intel Xeon).", "r²SCAN relaxation of the stack in our DFT code, 10 runs (244 atoms): 240 to 508 s each on 16 vCPUs (AMD EPYC, Intel Xeon)."]}